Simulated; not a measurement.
{"formula": "MgNH", "space_group": "P6/m", "property": "point defect", "of": {"defect": "Nd on Mg's site", "site": ["Mg", "6j", 0.0709, 0.4269, 0]}, "method": {"name": "HSE06 supercell at one k-point, with the atoms held where r²SCAN left them after a search in PBEsol, and corrected for its size, with the 4f electrons of Nd held in the core, as many as Nd³⁺ has", "program": "VASP 6.6.1, with our DFT code for the band gap and the permittivities, and pydefect 0.10.1 for the correction", "known_error": "This sort of defect wasn't checked systematically, but donors' levels deeper than 0.1 eV were 0.3 eV from measured ones on average, and anion vacancies' 0.5 eV; any level at which the 4f shell of Nd gains or loses an electron is missing, and so is any charge that needs one."}, "notes": ["Charges from +1 to −1 were calculated, in a supercell of 108 atoms whose images lie 11.0 Å apart. There, at one mean-value k-point, away from Γ, VASP relaxed eleven defect structures with PBEsol, and then, with r²SCAN, the best at each charge that the defect held. A relaxation stops, often at its first step in the second functional, once it is predicted to gain under 4 meV more in the first or 8 meV in the second, and that gain is counted. One that runs out of steps may have up to 50 meV left. The size correction (after Kumagai and Oba) uses a static permittivity of 5.3 to 7.4 by axis. Of two sites it is on the one that is lowest at a charge of +1, by 0.45 eV in PBEsol. Its other charges were started only there, and on another site its levels may differ.", "Only the nearest neighbours are listed, so longer bonds may be left out.", "The remaining notes are on the crystal's structure and ground state.", "A real form can lie above another if it is made at high pressure or temperature. DFT can also misrank two forms, as r²SCAN puts rutile above anatase, and hcp Co above bcc.", "The gap in r²SCAN is typically 20 to 30% too narrow, by our tests."], "caution": "Some of these results are doubtful; see the notes after them.", "structure": {"cell": {"a": 11.551, "c": 3.683}, "sites": [["Mg", "6j", 0.0709, 0.4269, 0], ["Mg", "6k", 0.1342, 0.7181, 0.5], ["N", "6j", 0.1376, 0.632, 0], ["N", "6k", 0.0756, 0.3459, 0.5], ["H", "6j", 0.2377, 0.6649, 0], ["H", "6k", 0.0571, 0.2493, 0.5]], "relaxed_in": "r²SCAN", "starting_structure": "a measured one from the Crystallography Open Database"}, "values": {"host_band_gap_eV": 3.51, "stable_charges": [1, 0], "transition_levels": [{"charges": "+1/0", "above_valence_band_eV": 3.39, "below_conduction_band_eV": 0.12, "kind": "shallow donor"}]}, "ground_state": {"method": "r²SCAN", "program": "our DFT code", "energy_above_hull_meV_per_atom": 6, "magnetic_order": "none"}, "notes_on_the_results": {"notes": ["VASP then ran HSE06 on two of the defect's structures and on the perfect cell, with the atoms held. Those are the states that were stable in r²SCAN or might become so, and the hybrid hasn't tested any other charge. The valence-band top is the perfect cell's highest level, moved by r²SCAN's step from its k-point to the true top, and the gap of 3.5 eV is HSE06's by our DFT code.", "As the Fermi level rises through the gap, the defect's charge goes from +1 to 0. (+1/0) is shallow: no deeper state of its electron was found, and a hydrogen-like model with a calculated band mass of 0.39 free-electron masses binds it by roughly 0.12 eV. No negative state was found to be stable in the gap.", "Counting from the valence-band top, the study from r²SCAN's energies, in the same gap, has (+1/0) shallow, about 0.12 eV from the conduction-band bottom by a hydrogen-like model.", "At a charge of +1, it has 5 N at 2.33 to 2.60 Å and 2 H at 2.56 Å, where Mg had 4 N at 2.08 to 2.15 Å and 2 H at 2.44 to 2.65 Å, and lies 0.3 Å off the site.", "In HSE06 some of the charge is in a band at a charge of 0, so that state is left out.", "The 4f electrons of Nd are held in the core, so any band edge, level or trapping that they would bring is left out. At a charge of −1 the extra electrons spread widely from each of the search's usual starting structures that settled in PBEsol, whose conduction band lies too low. So four distorted starting structures were relaxed again at a k-point where that band lies 0.67 eV higher. None gave a settled structure with those electrons localised in the gap. A DX centre isn't ruled out.", "These further numbers aren't settled. A state at a charge of 0 isn't counted, since some of the charge is in a band. If it is counted, then by HSE06's own states, at +1 and 0, (+1/0) lies 0.18 eV inside the conduction band. The energy of so spread an electron depends on the cell. At its one k-point, the perfect crystal's lowest empty level lies 0.45 eV above the conduction-band bottom, and the electron gains up to 0.10 eV by exchange with itself.", "A shallow level's depth isn't the hybrid's own, since the model takes its mass and permittivity from the study in r²SCAN. HSE06 often makes so wide a gap too narrow, by a few tenths of an eV or, in the widest, by over 2 eV, so levels may lie further from one edge or both than is given, and one just inside the true gap may be missed.", "The remaining notes are on the crystal's structure and ground state.", "The crystal lies 6 meV per atom above another structure of this formula, one from our own calculations in space group Pnma."]}, "run_times": {"this_property": ["Our DFT code, r²SCAN single point (36 atoms, 24 k-points): 11 s on 4 vCPUs (Intel Xeon).", "Our DFT code, HSE06 single point with band energies (36 atoms, 24 k-points, bands at 4 k-points): 2.4 min on 16 vCPUs (Intel Xeon).", "Our DFT code, r²SCAN single point with band energies (36 atoms, 72 k-points, bands at 4 k-points): 7 s on 16 vCPUs (AMD EPYC).", "Our DFT code, r²SCAN DFPT Γ-point phonons, permittivity and Born charges with their ground state (36 atoms, 72 k-points, further k-points of its own for the field's response): 1.7 min on 16 vCPUs (AMD EPYC).", "pydefect, finite-size charge corrections, 11 runs: 2 to 3 s each on 4 vCPUs (AMD EPYC), summing to 30 s.", "Its runs, timed or not, include those on the perfect crystal, and the semilocal search for the defect's structures."]}}